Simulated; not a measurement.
{"formula": "BaZnGeSe4", "space_group": "Ama2", "property": "spin–orbit splittings at the band edges", "method": {"name": "r²SCAN with spin–orbit coupling", "program": "dft", "known_error": "In our tests on 11 semiconductors with no atom heavier than tellurium, r²SCAN's split-off energies were typically 5% under the measured ones (in Carrier and Wei, arXiv:cond-mat/0403409), while its gaps are usually too narrow, and its spin splittings have had only one test against measurement (Sakano et al., arXiv:1205.3005)."}, "notes": ["The bands, and so the gap, were made self-consistent with spin–orbit coupling, with no atom moved.", "Coordinates of k are in the reciprocal axes of the conventional cell.", "The remaining notes are on the crystal's structure and ground state.", "The gap in r²SCAN+rVV10 is typically 20 to 30% too narrow, by our tests."], "values": {"r²SCAN_gap_without_the_coupling_eV": 1.85, "r²SCAN_gap_with_the_coupling_eV": 1.72, "valence_top_at": "Γ", "conduction_bottom_at": "zone-boundary point k = (0, 1, 0)", "valence_spin_splitting_meV": 0, "valence_spin_splitting_coefficient_α_eV_Å": "under 0.05", "conduction_spin_splitting_meV": 0, "conduction_spin_splitting_coefficient_α_eV_Å": "under 0.05"}, "measured": ["Measured: band gap 2.46 eV (powder)."], "structure": {"cell": {"a": 11.321, "b": 11.262, "c": 6.266}, "sites": [["Ba", "4a", 0, 0, 0], ["Zn", "4b", 0.25, 0.2455, 0.4927], ["Ge", "4b", 0.25, 0.2602, 0.9944], ["Se", "4b", 0.25, 0.0908, 0.7664], ["Se", "4b", 0.25, 0.4178, 0.7475], ["Se", "8c", 0.0867, 0.2548, 0.2306]], "relaxed_in": "r²SCAN+rVV10", "starting_structure": "a calculated one from the Open Quantum Materials Database"}, "ground_state": {"method": "r²SCAN+rVV10", "program": "dft", "energy_above_hull_meV_per_atom": 0, "magnetic_order": "none"}, "notes_on_the_results": {"notes": ["Without the coupling, neither edge is a threefold level that lies clear of the other bands, so no split-off energy is given.", "Spins at the valence edge: the band's two branches lie within 1 meV of each other. Near Γ they have no splitting that is linear in k, or one with a coefficient under 0.05 eV Å. The fit gives about 0.013, which is too small to be resolved here.", "Spins at the conduction edge: the band's two branches lie within 1 meV of each other. Near the zone-boundary point k = (0, 1, 0) they have no splitting that is linear in k, or one with a coefficient under 0.05 eV Å. The fit gives about 0.040, which is too small to be resolved here."]}, "run_times": {"this_property": ["r²SCAN single point, 2 runs (14 atoms): 19 s (24 k-points) and 41 s (108 k-points) on 4 vCPUs (AMD EPYC).", "r²SCAN single point with band energies (14 atoms, 24 k-points, bands at 50 k-points): 20 s on 16 vCPUs (AMD EPYC).", "r²SCAN single point with band energies, 2 runs (14 atoms, 24 k-points): 27 s (bands at 6 k-points) and 32 s (bands at 14 k-points) on 4 vCPUs (AMD EPYC).", "r²SCAN+SOC single point with band energies (14 atoms, 24 k-points, with a search for the band edges over many further k-points): 2.0 min on 16 vCPUs (AMD EPYC).", "Together these used 45 vCPU-minutes."]}}